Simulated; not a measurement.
{"formula": "CsNaHg2Br6", "space_group": "R-3", "property": "electric field gradients and quadrupole couplings", "method": {"name": "r²SCAN+rVV10", "program": "dft", "known_error": "These runs use's own PAW data, which differ from the ground state's."}, "notes": ["The gradients are for atoms at rest. Vzz is the tensor's principal value of largest size. A coupling is the size of eQVzz/h, for the isotope's tabulated quadrupole moment Q (Stone, IAEA, INDC(NDS)-0833, 2021).", "Spin–orbit coupling is left out, which can move the gradients at and beside Hg. In our tests it moved some heavy elements' by next to nothing, and Bi's in Bi₂Se₃ by over half.", "We haven't compared a gradient at Hg with measurement, so the known error doesn't cover it.", "The remaining notes are on the crystal's structure and ground state.", "The gap of a halide in r²SCAN+rVV10 is typically 25 to 35% too narrow, by our tests.", "With spin–orbit coupling a gap in r²SCAN+rVV10 is usually too narrow, so it needn't be nearer the real one than the gap without."], "caution": "The crystal's structure or ground state is in some doubt; see the notes after the results.", "structure": {"cell": {"a": 7.084, "c": 26.077}, "sites": [["Cs", "3a", 0, 0, 0], ["Na", "3b", 0, 0, 0.5], ["Hg", "6c", 0, 0, 0.1668], ["Br", "18f", 0.0015, 0.3442, 0.4384]], "relaxed_in": "r²SCAN+rVV10", "starting_structure": "a calculated one from the Alexandria database"}, "values": {"sites": {"Cs": {"Vzz_1e21_V_per_m2": -6.42, "asymmetry": 0.0, "isotope": "133Cs", "quadrupole_coupling_size_MHz": 0.533, "highest_NQR_line_MHz": 0.114}, "Na": {"Vzz_1e21_V_per_m2": 0.049, "asymmetry": 0.0, "isotope": "23Na", "quadrupole_coupling_size_MHz": 0.123, "highest_NQR_line_MHz": 0.061}, "Hg": {"Vzz_1e21_V_per_m2": 0.77, "asymmetry": 0.0, "Vzz_axis": "along c", "isotope": "201Hg", "quadrupole_coupling_size_MHz": 7.19, "highest_NQR_line_MHz": 3.59}, "Br": {"Vzz_1e21_V_per_m2": -16.6, "asymmetry": 0.32, "isotope": "79Br", "quadrupole_coupling_size_MHz": 124, "highest_NQR_line_MHz": 63.1}}}, "ground_state": {"method": "r²SCAN+rVV10", "program": "dft", "energy_above_hull_meV_per_atom": 49, "magnetic_order": "none"}, "notes_on_the_results": {"notes": ["The remaining notes are on the crystal's structure and ground state.", "The crystal's relaxation moved far from the starting structure."]}, "run_times": {"this_property": ["r²SCAN+rVV10 single point with electric field gradients (10 atoms, 128 k-points): 51 s on 4 vCPUs (Intel Xeon)."]}}